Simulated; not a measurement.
{"formula": "Tl4CrI6", "space_group": "P4/mnc", "property": "Bader charges", "method": {"name": "r²SCAN+U+rVV10 (U = 1 eV on Cr), with Bader's analysis of the density", "program": "our DFT code", "known_error": "In our tests on over 100 crystals, our DFT code's and VASP's mean charges of an element differed by 0.01 e in the median, and by about 0.3 e at most, in perchlorates, where our DFT code's match a calculation with all the electrons."}, "notes": ["A Bader charge is not an oxidation state: in a salt it's usually smaller, and in an alloy it also counts how the atoms share the space.", "Our own script averages the atoms' charges, and gives any maximum of the density on a bond between two like atoms of a non-metal or metalloid to those atoms.", "The values leave out spin–orbit coupling.", "The remaining notes are on the crystal's structure and ground state.", "A measured crystal that otherwise matches it is reported with a distortion to a lower symmetry, which the calculated one lacks.", "In our tests on five chlorides and bromides, the gap in r²SCAN with a U was up to 1.5 eV too narrow.", "r²SCAN+U+rVV10 can choose the wrong magnetic order, or give one to a crystal that really has none."], "caution": "The crystal's structure or ground state is in some doubt; see the notes after the results.", "structure": {"cell": {"a": 9.053, "c": 9.65}, "sites": [["Tl", "8g", 0.1427, 0.6427, 0.25], ["Cr", "2a", 0, 0, 0], ["I", "4e", 0, 0, 0.2839], ["I", "8h", 0.142, 0.3033, 0]], "relaxed_in": "r²SCAN+U+rVV10 (U = 1 eV on Cr)", "starting_structure": "a calculated one from the Materials Project"}, "values": {"mean_charges_e": {"Tl": 0.6, "Cr": 1.13, "I": -0.59}, "mean_basin_volumes_Å3": {"Tl": 30.6, "Cr": 14.0, "I": 43.2}}, "ground_state": {"method": "r²SCAN+U+rVV10", "program": "our DFT code", "energy_above_hull_meV_per_atom": 0, "magnetic_order": "ferromagnetic", "kind_of_order_is_decided_in_this_method": false}, "notes_on_the_results": {"notes": ["The remaining notes are on the crystal's structure and ground state.", "The magnetic order is undecided, since the lowest states are too close to rank with confidence. The spins lie 8.0 Å or more apart and hardly couple, so they would be paramagnetic at all but the lowest temperatures.", "The gap depends on the order: in r²SCAN+U+rVV10 and on the same k-points, another state, with opposed spins and no net moment, has a gap that is 0.09 eV wider.", "The ground state's band edges weren't searched for again with spin–orbit coupling, so its gap with that may be too wide."]}, "run_times": {"this_property": ["Our DFT code, r²SCAN+U+rVV10 single point with Bader charges (22 atoms, 48 k-points, spin-polarised): 72 s on 16 vCPUs (Intel Xeon)."]}}